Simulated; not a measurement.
{"formula": "RbCuCo2Br8", "space_group": "P-3", "property": "relaxed structure and formation energy", "method": {"name": "r²SCAN+U+rVV10 (U = 2.3 eV on Co)", "program": "dft", "known_error": "On oxides and halides with a U in our tests, it missed measured formation enthalpies by 0.03 eV per atom and volumes by 2% on average. Its competing phases and elements may have used any of our builds. Put on one zero, their energies agreed within 0.13 meV per atom in nine of ten, but about one magnetic run in fifty ended in another state."}, "notes": ["A learned potential took the relaxation's first steps, and DFT finished it. No distortion of lower symmetry was looked for, except any that an order of spins or orbitals brings, so the crystal may be unstable against one.", "The hull is built from a list of measured and predicted phases of these elements, in the same method. Most of those were relaxed by a learned potential and then loosely by DFT, which in a few left the potential's cell as it was.", "The energies of the metals with a U, and of O₂, F₂ and Cl₂, each have a shift that is fitted to measured formation enthalpies.", "A label such as Br1 counts that element's sites, in the structure's order.", "The formation energy is relative to bcc Rb, fcc Cu, Co's fitted energy and solid Br₂.", "Our list of phases has no other structure of this formula, so none was compared.", "r²SCAN binds monovalent Cu in halides too weakly against divalent Cu and the metal, by 0.3 to 0.5 eV for each Cu atom in our tests against measurement. So it makes the real CuCl, CuBr and CuI unstable, and halides with less Cu too stable.", "r²SCAN+U+rVV10 can choose the wrong magnetic order, or give one to a crystal that really has none."], "caution": "Some of these results are doubtful; see the notes after them.", "structure": {"cell": {"a": 6.501, "c": 9.07}, "sites": [["Rb", "1a", 0, 0, 0], ["Cu", "1b", 0, 0, 0.5], ["Co", "2d", "1/3", "2/3", 0.2669], ["Br", "2d", "1/3", "2/3", 0.0072], ["Br", "6g", -0.0206, 0.3027, 0.3366]], "relaxed_in": "r²SCAN+U+rVV10 (U = 2.3 eV on Co)", "before_relaxation": {"source": "a calculated one from the Alexandria database", "space_group": "P-3", "cell": {"a": 6.687, "c": 9.637}, "sites": [["Rb", "1a", 0, 0, 0], ["Cu", "1b", 0, 0, 0.5], ["Co", "2d", "1/3", "2/3", 0.2657], ["Br", "2d", "1/3", "2/3", 0.0241], ["Br", "6g", 0.0072, 0.3213, 0.3383]]}}, "values": {"formation_energy_eV_per_atom": -0.718, "energy_above_hull_meV_per_atom": 75, "band_gap_eV": 0.0, "states_at_fermi_level_per_eV_per_atom": 0.2, "unenhanced_sommerfeld_coefficient_mJ_per_K2_per_mol_of_atoms": 0.46, "density_g_per_cm3": 4.53, "volume_Å3_per_atom": 27.66, "magnetic_order": "ferrimagnetic", "kind_of_order_is_decided_in_this_method": true, "net_moment_μB_per_formula_unit": 4.0, "dimensions_of_bonding": 3, "is_polar": false, "nearest_neighbours_Å": {"Co–Br": 2.36, "Cu–Br": 2.52, "Rb–Br": 3.67}, "neighbours": {"Rb": "12 Br (6 at 3.67 and 6 at 3.75 Å) [RbBr₁₂ cuboctahedron]", "Cu": "6 Br at 2.52 Å [CuBr₆ octahedron]", "Co": "4 Br (1 at 2.36 and 3 at 2.42 Å) [CoBr₄ tetrahedron, angles 105 to 113°]", "Br1": "1 Co at 2.36 Å and 3 Rb at 3.75 Å", "Br2": "1 Co at 2.42 Å, 1 Cu at 2.52 Å (Co–Br–Cu 121°) and 1 Rb at 3.67 Å"}, "lowest_mixture_of_other_formulas": [{"formula": "CoBr2", "space_group": "P-3m1", "share_of_atoms": 0.5, "formation_energy_eV_per_atom": -0.679, "structure_is_from": "the Materials Project"}, {"formula": "RbCuBr3", "space_group": "I4/mcm", "share_of_atoms": 0.208, "formation_energy_eV_per_atom": -1.071, "structure_is_from": "OQMD"}, {"formula": "RbBr3", "space_group": "Pnma", "share_of_atoms": 0.167, "formation_energy_eV_per_atom": -1.063, "structure_is_by_analogy": true}, {"formula": "CuBr2", "space_group": "C2/m", "share_of_atoms": 0.125, "formation_energy_eV_per_atom": -0.422, "structure_is_from": "the Materials Project"}], "energy_above_that_mixture_meV_per_atom": 75}, "notes_on_the_results": {"notes": ["The states at the Fermi level are averaged over about 0.1 eV. Its bands overlap so little that this average may be what gives it most of them, so they and the Sommerfeld coefficient are only rough.", "Through its 6 Br, Cu shares corners with 6 Co. Through its 4 Br, Co shares corners with 3 Cu. That count leaves out Rb.", "The Cu and Co ions lie on a symmetry axis and, by a rough count from the net moment, may have their d level partly filled, and no run started from a Jahn–Teller distortion that alternates from ion to ion. So r²SCAN+U+rVV10 could have missed a gap that needs such a distortion, or an order of the orbitals or charges.", "Occupations of the d shells' natural orbitals, out of 1 for each spin, with U = 2.3 eV on Co: Co, majority 1.00 × 2, 0.99 × 3 and minority 0.99 × 2, 0.15, 0.12 × 2.", "The electrons with a U may settle in several states, and this is the lowest that a search found in this cell.", "It has no gap, as the valence and conduction bands overlap, by at least 0.03 eV.", "The crystal comes out as a metal with its U, which suits insulators: a U favours moments, and an order of charges or orbitals that would open a gap can be missed."]}, "run_times": {"relaxation_and_ground_state": ["The learned potential PET-OMat, first guess at the structure, which DFT may not use (12 atoms): 10 s on 4 vCPUs (AMD EPYC).", "r²SCAN+U+rVV10 single point, 3 runs (12 atoms, spin-polarised): from 14 s (18 k-points, light settings) to 27 s (24 k-points) on 4 vCPUs (Intel Xeon), summing to 55 s.", "r²SCAN+U+rVV10 single point, 15 runs (spin-polarised): from 8 s (24 atoms, 50 k-points, light settings) to 1.8 min (24 atoms, 144 k-points) on 16 vCPUs, summing to 5.8 min.", "r²SCAN+U+rVV10 search for the lowest filling of the orbitals, 2 runs (12 atoms, 9 k-points, spin-polarised, light settings): 32 s to 2.4 min each on 4 vCPUs (Intel Xeon).", "r²SCAN+U+rVV10 single point, 3 runs (12 atoms): from 34 s (81 k-points, light settings) to 1.9 min (24 k-points, spin-polarised) on 4 vCPUs (Intel Xeon), summing to 4.1 min.", "r²SCAN+U+rVV10 relaxation (12 atoms, 150 k-points, spin-polarised, 7 steps): 3.9 min on 16 vCPUs (Intel Xeon).", "r²SCAN+U+rVV10 relaxation, 2 runs (spin-polarised, 5 steps): 12 s (12 atoms, 150 k-points) and 45 s (24 atoms, 36 k-points) on 16 vCPUs.", "r²SCAN+U+rVV10 single point with band energies, 5 runs (12 atoms, 288 k-points, spin-polarised): from 21 s (bands at 15 k-points) to 47 s (bands at 116 k-points) on 16 vCPUs (Intel Xeon), summing to 2.7 min.", "Together these used 4.1 vCPU-hours."]}}